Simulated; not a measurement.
{"formula": "Cs3Dy2YTe6", "space_group": "C2/m", "property": "refractive index and optical absorption", "method": {"name": "r²SCAN+rVV10 by independent particles, moved to HSE06's gap, without excitons, local fields, phonons or spin–orbit coupling", "program": "our DFT code", "known_error": "We have no test with 4f electrons held in the core, and in our tests on 54 other crystals with direct gaps over 1.2 eV, it missed the refractive index measured below the gap by 3% on average."}, "notes": ["If p, d or f levels of Te form a band edge, spin–orbit coupling mixes them, which can brighten a weak or forbidden transition, though not one that parity forbids. The 4f electrons of Dy are held in the core, so every transition from or to them is missing, and the real crystal can absorb light below these onsets.", "The onsets share the error of HSE06's gap. In our tests on six semiconductors with 4f electrons in the core, HSE06's gap was narrower than the measured one, mostly an edge of absorption, by 0.35 eV on average and by up to 0.6.", "Coordinates of k are in the reciprocal axes of the conventional cell.", "The remaining notes are on the crystal's structure and ground state.", "Dy is calculated as trivalent, with its 4f electrons held in the core, so their moment and levels are left out. Its PAW file is pslibrary's, regenerated with an added f projector that was set by agreement with VASP.", "The gap in r²SCAN+rVV10 is typically 20 to 30% too narrow, by our tests.", "With spin–orbit coupling a gap in r²SCAN+rVV10 is usually too narrow, so it needn't be nearer the real one than the gap without.", "The ground state's values with spin–orbit coupling are our DFT code's without it, plus the changes that VASP finds in r²SCAN, since our DFT code can't add it with our PAW files that hold 4f electrons in the core."], "caution": "Some of these results are doubtful; see the notes after them.", "values": {"refractive_index_at_long_wavelengths": 2.46, "electronic_permittivity": 6.07, "refractive_index_at_589_nm": 2.74, "refractive_index_at_589_nm_by_polarisation": {"perpendicular to the ab plane": 2.61, "along a": 2.81, "along b": 2.81}, "birefringence_at_long_wavelengths": 0.105, "birefringence_at_589_nm": 0.196, "abbe_number": null, "onset_of_direct_absorption_at_1_per_μm_eV": 2.83, "onset_above_band_gap_eV": 0.92, "onset_of_direct_absorption_at_10_per_μm_eV": 2.91, "direct_absorption_at_589_nm_per_μm": 0, "efficiency_of_an_ideal_solar_cell_0.5_μm_thick_by_direct_absorption_percent": 4.3}, "structure": {"cell": {"a": 7.784, "b": 13.482, "c": 9.227, "beta": 106.33}, "sites": [["Cs", "2a", 0, 0, 0], ["Cs", "4g", 0, 0.3335, 0], ["Dy", "4h", 0, 0.1667, 0.5], ["Y", "2d", 0, 0.5, 0.5], ["Te", "4i", 0.2297, 0, 0.6913], ["Te", "8j", 0.2308, 0.333, 0.6914]], "relaxed_in": "r²SCAN+rVV10", "starting_structure": "a calculated one from the Alexandria database"}, "ground_state": {"method": "r²SCAN+rVV10", "program": "our DFT code", "energy_above_hull_meV_per_atom": 2, "magnetic_order_without_4f_moments": "none"}, "notes_on_the_results": {"notes": ["Every transition is moved up by 0.43 eV, which makes the least direct gap 2.55 eV, as in HSE06. The band gap in HSE06 is 1.90 eV, and without phonons nothing is absorbed between the two.", "The transition across r²SCAN+rVV10's least direct gap, at a point near k = (0.51, 0.29, −0.46), is forbidden or nearly so: its Kane energy 2|p|²/m is under 0.01 eV. The first transition at that point whose mean Kane energy is 1 eV or more lies 0.39 eV higher.", "The polarisations' onsets lie close together: their spread, from where one reaches 1 per μm to where all do, is 0.01 eV.", "Up to 10 eV, the mean ε₂, smoothed by 0.1 eV, has peaks of 9.8 at 3.3 eV, 8.8 at 5.3 eV and 8.0 at 6.2 eV.", "The mean index rises by 0.3392 from 656 to 486 nm, for an Abbe number of 5.1, which doesn't count, since the crystal absorbs at or near those wavelengths.", "Sunlight (AM1.5G) offers 16.9 mA/cm² above the band gap of 1.90 eV, of which a film 500 nm thick on a mirror, with no reflection at its front, absorbs 3.0 by direct transitions. With only the radiative loss of a perfect absorber with that gap, a film's efficiency would be 4.3%. With so indirect a gap a real film also absorbs with a phonon's help, as silicon does, and could be far more efficient.", "Spin–orbit coupling, which is left out, narrows the least direct gap by an estimated 0.13 eV, and may move the onsets by as much.", "The remaining notes are on the crystal's structure and ground state.", "The ground state's band edges weren't searched for again with spin–orbit coupling, so its gap with that may be too wide."]}, "run_times": {"this_property": ["Our DFT code, HSE06 single point with band energies (12 atoms, 3×3×3 k-mesh, bands at 6 k-points): 4.3 min on 16 vCPUs (Intel Xeon).", "Our DFT code, r²SCAN+rVV10 single point with independent-particle optics (12 atoms, 45 k-points, 171 bands, k·p interpolation between the k-points): 7.0 min on 4 vCPUs (Intel Xeon).", "Our DFT code, r²SCAN+rVV10 single point with independent-particle optics (12 atoms, 45 k-points, 1 k-point for the optics, 41 empty bands): 2.0 min on 4 vCPUs (Intel Xeon).", "Together these used 1.8 vCPU-hours."]}}